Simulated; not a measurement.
{"formula": "RhPt2Au", "space_group": "R-3m", "property": "band gap", "method": {"name": "HSE06, without phonons or spin–orbit coupling", "program": "dft", "known_error": "In our tests HSE06 closed several narrow gaps, of up to 0.3 eV, and an optical one of 0.75 eV. A zero can also be false where the real crystal has a lower symmetry."}, "notes": ["The remaining notes are on the crystal's structure and ground state.", "The magnetic orders were compared without spin–orbit coupling, which is strong on Rh, and can change which is lowest.", "r²SCAN can give a metal moments that are too large, or that the real one lacks, and can choose the wrong order."], "caution": "The crystal's structure or ground state is in some doubt; see the notes after the results.", "values": {"band_gap_eV": 0.0}, "structure": {"cell": {"a": 2.794, "c": 27.654}, "sites": [["Rh", "3a", 0, 0, 0], ["Pt", "6c", 0, 0, 0.2537], ["Au", "3b", 0, 0, 0.5]], "relaxed_in": "r²SCAN", "starting_structure": "a calculated one from the Alexandria database"}, "ground_state": {"method": "r²SCAN", "program": "dft", "energy_above_hull_meV_per_atom": 48, "band_gap_eV": 0.0, "band_gap_with_spin_orbit_eV": 0.0, "magnetic_order": "ferromagnetic", "kind_of_order_is_decided_in_this_method": false}, "notes_on_the_results": {"notes": ["Neither spin has a gap at the Fermi level in HSE06.", "The remaining notes are on the crystal's structure and ground state.", "The magnetic order is undecided, since the lowest states are too close to rank with confidence."]}, "run_times": {"this_property": ["HSE06 single point with band energies (4 atoms, 256 k-points, bands at 7 k-points, spin-polarised): 31 s on 16 vCPUs (AMD EPYC).", "HSE06 single point (4 atoms, 256 k-points, spin-polarised): 19 s on 16 vCPUs (AMD EPYC).", "Together these used 13 vCPU-minutes."]}}